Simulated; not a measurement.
{"formula": "CsAg2(SeO3)2", "space_group": "P-1", "property": "magnetic ground state among collinear orders", "method": {"name": "r²SCAN", "program": "dft", "known_error": "On insulators without a U in our tests, it told rightly whether a magnet has a net moment or is an antiferromagnet in 124 of 135, missed measured ordered moments by 0.4 μB on average, and gave an order to 9 of 22 that really have none. Its competing phases and elements may have used any of our builds. Put on one zero, their energies agreed within 0.13 meV per atom in nine of ten, but about one magnetic run in fifty ended in another state."}, "notes": ["The moments are spins alone, and a site's is that within a sphere whose radius is about 0.4 of its atom's shortest bond.", "A label such as O1 counts that element's sites, in the structure's order."], "caution": "Some of these results are doubtful; see the notes after them.", "values": {"magnetic_order": "antiferromagnetic", "kind_of_order_is_decided_in_this_method": true, "net_moment_μB_per_formula_unit": 0.0, "site_moments_μB": {"Ag": [0.19, -0.19], "O1": [0.12, -0.12]}, "list_of_orders": [{"order": "the ground state's order (spins opposed in all of the Ag–Ag pairs at 3.62 Å, all at 4.66 Å and all at 5.90 Å)", "energy_meV_per_magnetic_atom": -5.1}, {"order": "spins opposed in all of the Ag–Ag pairs at 3.62 Å, none at 4.66 Å and all at 5.90 Å", "energy_meV_per_magnetic_atom": -4.4}, {"order": "spins opposed in all of the Ag–Ag pairs at 3.62 Å, none at 4.66 Å and none at 5.90 Å", "energy_meV_per_magnetic_atom": -4.2}, {"order": "spins opposed in all of the Ag–Ag pairs at 3.62 Å, all at 4.66 Å and none at 5.90 Å", "energy_meV_per_magnetic_atom": -4.0}, {"order": "parallel spins", "energy_meV_per_magnetic_atom": 0}]}, "structure": {"cell": {"a": 6.152, "b": 6.202, "c": 6.49, "alpha": 67.23, "beta": 70.77, "gamma": 71.21}, "sites": [["Cs", "1a", 0, 0, 0], ["Ag", "2i", 0.2819, 0.4985, 0.768], ["Se", "2i", 0.268, 0.2808, 0.3697], ["O", "2i", 0.1204, 0.4162, 0.1484], ["O", "2i", 0.3195, 0.5268, 0.3956], ["O", "2i", 0.4659, 0.8339, 0.765]], "relaxed_in": "r²SCAN", "starting_structure": "a calculated one from the Alexandria database"}, "ground_state": {"method": "r²SCAN", "program": "dft", "energy_above_hull_meV_per_atom": 87}, "notes_on_the_results": {"notes": ["By their coarse meshes of k-points, the list's energies can be several meV off.", "Spins are opposed in all of the Ag–Ag pairs at 3.63 Å and in none at 3.77 Å. The spins form (100) layers 2.5 to 3.2 Å apart, two up and two down.", "This is the lowest state found from 17 collinear starts. The list's distances and energies, per Ag, are from rougher runs with fewer k-points, on the structure relaxed from parallel spins. With the two compared states relaxed and with the full k-points, this state lies 5.3 meV per Ag below parallel spins. The list leaves out further states, from −0.4 up.", "In r²SCAN, a gap as narrow as this crystal's is often half the real one, or less."]}}